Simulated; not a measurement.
{"formula": "Ca2Ag12Al5", "space_group": "R-3m", "property": "optical response and colour of a metal", "method": {"name": "r²SCAN", "program": "dft", "known_error": "In our tests on 21 metals, its reflectance near 633 nm missed the measured one by 4 percentage points in the median, but by 19 to 28 in copper, TiN and AuAl₂, and in an earlier test by 38 in VN."}, "notes": ["The spectrum is that of independent particles, without local fields or spin–orbit coupling. The free electrons' damping isn't calculated, but taken as 0.1 eV. The transitions between bands are smeared by 0.1 eV, and their lifetimes, which would smooth peaks and dips, are left out.", "A reflectance is a flat surface's at normal incidence, and the colour is that of its mirror reflection in daylight. They and ε are means over polarisations. The film is free-standing and has that mean ε, and the sunlight is AM1.5G. The sphere is far smaller than the wavelength, and a value for a range is a mean over photon energy.", "r²SCAN puts the filled d bands of Ag too high, so any transitions from them begin too low, in a true metal by some tenths of an eV.", "The lowest plasmon is taken as the first energy at which ε₁ rises through zero with an ε₂ under 2, or under 5 if that zero is sharp. The strongest peak of energy loss can lie far higher. Over 8 eV ε₁ often grazes zero, so the plasmon can be many eV wide, and another zero could have counted. Its energy hasn't been tested against measurement."], "values": {"unscreened_plasma_energy_of_free_electrons_eV": 4.1, "least_unscreened_plasma_energy_over_polarisations_eV": 3.97, "polarisation_of_plasmon_and_onset": "none, as they are those of the mean ε", "lowest_plasmon_eV": 8.56, "interband_onset_eV": null, "reflectance_percent": {"450 nm": 66, "550 nm": 73, "633 nm": 77, "650 nm": 78}, "permittivity_at_633_nm": {"ε1": -18, "ε2": 13}, "interband_ε2": {"0.5 eV": 92, "0.75 eV": 90, "1 eV": 70, "1.25 eV": 43, "1.5 eV": 28, "2 eV": 12, "3 eV": 6.8, "5 eV": 4.5}, "plasmonic_quality_−ε1/ε2_at_633_nm": 1.3, "colour_CIELAB": {"L*": 88, "a*": 1, "b*": 6, "C*": 6}, "sunlight_absorbed_by_an_opaque_piece_percent": 25, "daylight_through_a_10_nm_film_percent": 31, "width_of_hyperbolic_range_eV": 0.0, "absorption_of_a_small_sphere_in_water_um2_per_um3": {"400 to 700 nm": 21, "700 to 1350 nm": 2.6}, "mean_interband_ε2_from_800_to_2500_nm": 64}, "structure": {"cell": {"a": 9.374, "c": 14.005}, "sites": [["Ca", "6c", 0, 0, 0.3438], ["Ag", "18f", 0.299, 0, 0], ["Ag", "18h", 0.1593, 0.8407, 0.183], ["Al", "6c", 0, 0, 0.0949], ["Al", "9d", 0.5, 0, 0.5]], "relaxed_in": "r²SCAN", "starting_structure": "a calculated one from the Alexandria database"}, "ground_state": {"method": "r²SCAN", "program": "dft", "energy_above_hull_meV_per_atom": 25, "magnetic_order": "none"}, "notes_on_the_results": {"notes": ["The free electrons' plasma energy is 4.10 eV (4.0 across c and 4.3 along c). With the transitions between bands, the lowest plasmon lies at 8.56 eV, where the mean ε₁ rises through zero and ε₂, with the free electrons' part, is 1.9.", "The mean ε₂ of the transitions between bands is already over 1 at 0.3 eV, the lowest energy that is looked at, so no onset is given. A clear window, in which it stays under 1 just above the plasmon, is looked for only where the plasmon lies under 5 eV.", "At 633 nm, depending on the polarisation, it reflects 78% across c and 76% along c, a contrast of 2 points.", "The absorption of a small sphere of it in water has no strong, clear peak between 0.5 and 5 eV, but rises to 102 μm² per μm³ by 5 eV. The sphere's plasmon needs ε₁ near −3.5 and a small ε₂.", "From 0.68 eV to 0.76 eV, ε₁ is negative for one polarisation and positive for another. But to count as hyperbolic it has to be larger in size than ε₂ in both, and no such range is 0.05 eV wide. Within that stretch it comes nearest at 0.72 eV, where ε is 2.1 + 98i across c and −17 + 76i along c."]}, "run_times": {"this_property": ["r²SCAN single point with independent-particle optics (19 atoms, 175 k-points, 247 bands, k·p interpolation between the k-points): 3.8 min on 4 vCPUs (Intel Xeon)."]}}